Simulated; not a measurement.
{"formula": "NaCdF4", "space_group": "P2_1/c", "property": "magnetic ground state among collinear orders", "method": {"name": "r²SCAN", "program": "dft", "known_error": "On insulators without a U in our tests, it told rightly whether a magnet has a net moment or is an antiferromagnet in 124 of 135, missed measured ordered moments by 0.4 μB on average, and gave an order to 9 of 22 that really have none. Its competing phases and elements may have used any of our builds. Put on one zero, their energies agreed within 0.13 meV per atom in nine of ten, but about one magnetic run in fifty ended in another state."}, "notes": ["The moments are spins alone, and a site's is that within a sphere whose radius is about 0.4 of its atom's shortest bond.", "A label such as F1 counts that element's sites, in the structure's order."], "caution": "Some of these results are doubtful; see the notes after them.", "structure": {"cell": {"a": 6.008, "b": 5.02, "c": 6.236, "beta": 110.14}, "sites": [["Na", "2a", 0, 0, 0], ["Cd", "2d", 0.5, 0, 0.5], ["F", "4e", 0.1699, 0.1672, 0.3631], ["F", "4e", 0.3642, 0.7048, 0.6528]], "relaxed_in": "r²SCAN", "starting_structure": "a calculated one from the Alexandria database"}, "values": {"magnetic_order": "ferromagnetic", "kind_of_order_is_decided_in_this_method": true, "net_moment_μB_per_formula_unit": 1.0, "magnetisation_T": 0.13, "site_moments_μB": {"Cd": 0.24, "F1": 0.22, "F2": 0.17}, "list_of_orders": [{"order": "parallel spins", "energy_meV_per_magnetic_atom": 0}, {"order": "spins opposed in none of the Cd–Cd pairs at 4.00 Å, none at 5.02 Å and all at 6.01 Å", "energy_meV_per_magnetic_atom": 1.2}, {"order": "spins opposed in 1/4 of the Cd–Cd pairs at 4.00 Å, half at 5.02 Å and none at 6.01 Å", "energy_meV_per_magnetic_atom": 6.3}, {"order": "spins opposed in half of the Cd–Cd pairs at 4.00 Å, all at 5.02 Å and none at 6.01 Å", "energy_meV_per_magnetic_atom": 11.7}, {"order": "spins opposed in all of the Cd–Cd pairs at 4.00 Å, none at 5.02 Å and all at 6.01 Å", "energy_meV_per_magnetic_atom": 26}]}, "ground_state": {"method": "r²SCAN", "program": "dft", "energy_above_hull_meV_per_atom": 61}, "notes_on_the_results": {"notes": ["By their coarse meshes of k-points, the list's energies can be several meV off.", "This is the lowest state found from 12 collinear starts. The list's distances and energies, per Cd, are from rougher runs with fewer k-points, on the structure relaxed from parallel spins. With the full k-points, and relaxed only where that promised a gain, the best other state lies 1.3 meV per Cd higher. The list leaves out further states, from +11.8 up.", "Where a spin is spread over several atoms, as here, the gap in r²SCAN was typically about half of HSE06's in our tests."]}}